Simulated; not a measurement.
{"formula": "CrCo2Zn", "space_group": "P4/mmm", "property": "Bader charges", "method": {"name": "r²SCAN, with Bader's analysis of the density", "program": "our DFT code", "known_error": "In our tests on over 100 crystals, our DFT code's and VASP's mean charges of an element differed by 0.01 e in the median, and by about 0.3 e at most, in perchlorates, where our DFT code's match a calculation with all the electrons."}, "notes": ["A Bader charge is not an oxidation state: in a salt it's usually smaller, and in an alloy it also counts how the atoms share the space.", "Our own script averages the atoms' charges, and gives any maximum of the density on a bond between two like atoms of a non-metal or metalloid to those atoms.", "Electrons between the atoms, as in an electride, count as an atom's unless the density has a maximum there.", "The remaining notes are on the crystal's structure and ground state.", "r²SCAN puts the magnetic metals Cr, Fe and Co too low in energy beside many of their compounds, so one that has been made can seem unstable, most of all where that element is among its competing phases.", "r²SCAN can give a metal moments that are too large, or that the real one lacks, and can choose the wrong order."], "caution": "The crystal's structure or ground state is in some doubt; see the notes after the results.", "values": {"mean_charges_e": {"Cr": 0.62, "Co": -0.35, "Zn": 0.09}, "mean_basin_volumes_Å3": {"Cr": 10.2, "Co": 12.5, "Zn": 11.8}}, "structure": {"cell": {"a": 2.755, "c": 6.186}, "sites": [["Cr", "1a", 0, 0, 0], ["Co", "2h", 0.5, 0.5, 0.2397], ["Zn", "1b", 0, 0, 0.5]], "relaxed_in": "r²SCAN", "starting_structure": "a calculated one from the Alexandria database"}, "ground_state": {"method": "r²SCAN", "program": "our DFT code", "energy_above_hull_meV_per_atom": 163, "magnetic_order": "antiferromagnetic"}, "notes_on_the_results": {"notes": ["The remaining notes are on the crystal's structure and ground state.", "In its magnetic order, a distortion strains the crystal by up to 0.9%, which is averaged out in the structure that is given."]}, "run_times": {"this_property": ["Our DFT code, r²SCAN single point with Bader charges (8 atoms, 972 k-points, spin-polarised): 29 s on 16 vCPUs (AMD EPYC)."]}}